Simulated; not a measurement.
{"formula": "Ta5Ga13", "space_group": "Cmmm", "property": "relaxed structure and formation energy", "method": {"name": "r²SCAN", "program": "dft", "known_error": "On alloys and other crystals with few anions or none in our tests, it missed measured formation enthalpies by 0.05 eV per atom and volumes by 1.5% on average. Its competing phases and elements may have used any of our builds. Put on one zero, their energies agreed within 0.13 meV per atom in nine of ten, but about one magnetic run in fifty ended in another state."}, "notes": ["A learned potential took the relaxation's first steps, and DFT finished it. No distortion of lower symmetry was looked for, except any that an order of spins or orbitals brings, so the crystal may be unstable against one.", "The values with spin–orbit coupling rest on a further run, with no atom moved. All the others leave it out.", "The hull is built from a list of measured and predicted phases of these elements, in the same method. Most of those were relaxed by a learned potential and then loosely by DFT, which in a few left the potential's cell as it was.", "In our tests the cohesive energies of 22 transition metals missed by 0.4 eV per atom on average, and a compound carries its elements' errors in proportion.", "The states at the Fermi level are averaged over about 0.1 eV.", "A label such as Ta1 counts that element's sites, in the structure's order.", "The formation energy is relative to bcc Ta and α-Ga.", "Our list of phases has no other structure of this formula, so none was compared."], "structure": {"cell": {"a": 3.761, "b": 40.086, "c": 3.757}, "sites": [["Ta", "2a", 0, 0, 0], ["Ta", "4i", 0, 0.2165, 0], ["Ta", "4j", 0, 0.3918, 0.5], ["Ga", "2c", 0.5, 0, 0.5], ["Ga", "4i", 0, 0.1118, 0], ["Ga", "4i", 0, 0.3351, 0], ["Ga", "4i", 0, 0.4453, 0], ["Ga", "4j", 0, 0.0548, 0.5], ["Ga", "4j", 0, 0.1643, 0.5], ["Ga", "4j", 0, 0.2718, 0.5]], "relaxed_in": "r²SCAN", "before_relaxation": {"source": "a calculated one from the Open Quantum Materials Database", "space_group": "Cmmm", "cell": {"a": 3.79, "b": 40.402, "c": 3.783}, "sites": [["Ta", "2a", 0, 0, 0], ["Ta", "4i", 0, 0.2165, 0], ["Ta", "4j", 0, 0.3918, 0.5], ["Ga", "2c", 0.5, 0, 0.5], ["Ga", "4i", 0, 0.1117, 0], ["Ga", "4i", 0, 0.3349, 0], ["Ga", "4i", 0, 0.4453, 0], ["Ga", "4j", 0, 0.055, 0.5], ["Ga", "4j", 0, 0.1646, 0.5], ["Ga", "4j", 0, 0.272, 0.5]]}}, "values": {"formation_energy_eV_per_atom": -0.232, "energy_above_hull_meV_per_atom": 0, "cohesive_energy_eV_per_atom": 4.49, "band_gap_eV": 0.0, "states_at_fermi_level_per_eV_per_atom": 0.26, "unenhanced_sommerfeld_coefficient_mJ_per_K2_per_mol_of_atoms": 0.62, "density_g_per_cm3": 10.62, "volume_Å3_per_atom": 15.73, "magnetic_order": "none", "formation_energy_with_spin_orbit_eV_per_atom": -0.23, "band_gap_with_spin_orbit_eV": 0.0, "states_at_fermi_level_with_spin_orbit_per_eV_per_atom": 0.24, "dimensions_of_bonding": 3, "is_polar": false, "nearest_neighbours_Å": {"Ga–Ga": 2.57, "Ta–Ga": 2.66}, "neighbours": {"Ta1 and Ta3": "12 Ga at 2.66 to 2.95 Å [cuboctahedron]", "Ta2": "10 Ga at 2.70 to 2.90 Å and 2 Ta at 3.28 Å", "Ga1 and Ga2": "4 Ta at 2.66 Å and 8 Ga at 2.82 to 2.96 Å [cuboctahedron]", "Ga3": "8 Ga (4 at 2.66, 2 at 2.84 and 2 at 3.16 Å) and 4 Ta (2 at 2.80 and 2 at 2.95 Å) [distorted cuboctahedron]", "Ga4 and Ga5": "8 Ga at 2.66 to 2.96 Å and 4 Ta at 2.85 to 2.89 Å [cuboctahedron]", "Ga6": "8 Ga (4 at 2.66, 2 at 2.82 and 2 at 3.18 Å) and 4 Ta (2 at 2.81 and 2 at 2.93 Å) [distorted cuboctahedron]", "Ga7": "6 Ga (2 at 2.57, 2 at 3.16 and 2 at 3.18 Å) and 6 Ta (4 at 2.70 and 2 at 2.90 Å) [distorted cuboctahedron]"}, "lowest_mixture_of_other_formulas": [{"formula": "Ta2Ga5", "space_group": "P4/mbm", "share_of_atoms": 0.778, "formation_energy_eV_per_atom": -0.224, "structure_is_by_analogy": true}, {"formula": "TaGa3", "space_group": "I4/mmm", "share_of_atoms": 0.222, "formation_energy_eV_per_atom": -0.203, "structure_is_from": "the Materials Project"}], "energy_above_that_mixture_meV_per_atom": -12}, "notes_on_the_results": {"notes": ["The relaxed crystal is itself among the listed phases, one built by analogy.", "No moments survive from a start with parallel spins."]}, "run_times": {"relaxation_and_ground_state": ["The learned potential PET-MAD, first guess at the structure, which DFT may not use (18 atoms): 9 s on 4 vCPUs (Intel Xeon).", "r²SCAN single point, 2 runs (18 atoms): 20 s (110 k-points, light settings) and 28 s (42 k-points, spin-polarised) on 4 vCPUs (AMD EPYC).", "r²SCAN single point, 2 runs (18 atoms): 12 s (110 k-points, spin-polarised, light settings) and 14 s (320 k-points) on 16 vCPUs (AMD EPYC).", "r²SCAN relaxation (18 atoms, 130 k-points, 5 steps): 17 s on 16 vCPUs (AMD EPYC).", "r²SCAN single point with band energies (18 atoms, 154 k-points, bands at 160 k-points): 26 s on 16 vCPUs (AMD EPYC).", "r²SCAN single point with density of states (18 atoms, 88 k-points, 704-point k-mesh for the density of states): 19 s on 16 vCPUs (AMD EPYC).", "r²SCAN+SOC single point with density of states (18 atoms, 88 k-points, 704-point k-mesh for the density of states): 56 s on 16 vCPUs (AMD EPYC).", "Together these used 42 vCPU-minutes."]}}